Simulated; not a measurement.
{"molecule": "SnCl2Br2", "what": "The cross section and rate for the ionisation of dibromodichlorotin by electrons, with its polarisability, in the gas", "formula": "Br2Cl2Sn", "about": "Each species is calculated as one molecule in vacuum, in its lowest form found. Molecules are chosen to fill series, and some have never been made.", "series": ["The ions of MCl2Br2, in the gas", "The ions of SnBr2X2, in the gas", "The ions of SnCl2X2, in the gas", "The ions of SnClₙBr2, in the gas", "The ions of SnCl₄₋ₙBrₙ, in the gas", "The ions of SnCl2Brₙ, in the gas"], "method": {"structure": "The lowest form found of the neutral, a singlet, from starts that the learned potential OrbMol-v2 proposed. It was relaxed in ωB97X-D3(BJ), in PySCF.", "cross_section": "The binary-encounter-Bethe (BEB) model of Kim and Rudd (Phys. Rev. A 50, 3954), a formula with no fitted constant, on the binding and kinetic energies of Hartree–Fock orbitals from PySCF 2.15.1. Those are in def2-TZVP. The level with the largest share (93%) of the orbital that ωB97X-D3(BJ)'s ion lacks is moved to ωB97M-V's vertical ionisation energy, as is any that lies above that, and the others keep Hartree–Fock's energies, which are often too deep. The rates depend strongly on those levels, so they're rougher than the peak. It's the total over all the ions that a collision gives, but leaves out excitation followed by autoionisation. Orbitals of like energies are listed together. Atoms beyond Ne have that basis uncontracted, and SBKJC core potentials, after Huo and Kim (Chem. Phys. Lett. 319, 576). Ionisation from those cores is left out.", "on_G₀W₀'s_levels": "The same sum, on ωB97X-D3(BJ)'s orbitals in that basis, with their binding energies from PySCF's G₀W₀ (density-fitted, by analytic continuation), and with no level moved. Each estimates a band of the photoelectron spectrum, without spin–orbit coupling, though beyond about 20 eV a real band often breaks up into satellites. Levels that DFT puts deeper than 40 eV only keep DFT's energies, and are marked so. A level's make-up is Löwdin's, in the free atoms' orbitals.", "dipole_and_polarisability": "ωB97M-V without its VV10 term, in PySCF, with all electrons in x2c-TZVPPall and diffuse functions. The polarisability is the electronic part alone, from the dipole in small static fields."}, "checks_against_measurements": ["On 13 measured peak cross sections of main-group molecules (etchants, CO2 and halides of Si, Ga, Ge and Sn), BEB on Hartree–Fock's levels is off by a mean of 1.54 Å² (20.6%), and it misses the limits that were set beforehand (20% in values, 50% in their differences, and 85% of those with the right sign). Its mean signed error is -9.8%, and its largest is 3.71 Å². Its differences between related molecules are 38% off, and 10 of the 11 that are clearly not zero have the right sign. On those 13, BEB on G₀W₀'s levels is off by 22.7%, and misses the limits too. On 7 more (alcohols, oxides of nitrogen and C2H2), which are too few to judge, the two are off by 12.5% and 20.6%, or 16.1% and 19.5% with a rough value for SiMe4.", "The rates, and the cross sections away from the peak, aren't checked.", "On 240 measured photoelectron bands up to 20 eV, of 50 small closed-shell molecules with no metal (matched in order), G₀W₀ is off by a mean of 0.24 eV (1.6%) and at most 1.0 eV, which passes the limit of 3% that was set beforehand. On 58 measured first bands of closed shells, many with heavy atoms, G₀W₀ is off by a mean of 0.15 eV (1.3%) and at most 0.5 eV, which passes the limit of 3% that was set beforehand. Radicals' aren't checked.", "On 16 measured polarisabilities (of hydrides, halides, three metallocenes and OsO4), ωB97M-V is off by a mean of 0.31 Å³ (3.6%), which passes the limit of 6% that was set beforehand, as do its trends. It had no case like this one, so this counts as unchecked."], "vertical_ionisation_energy_eV": {"ωB97M-V": 11.18, "PBE0-D3(BJ)": 10.81, "r²SCAN-D4": 10.54, "B2GP-PLYP-D3(BJ)": 11.06, "CCSD(T)": 11.21}, "Hartree–Fock_orbitals_[binding_eV,kinetic_eV,electrons]": [[12.0, 18.7, 2, "moved to the ionisation energy"], [12.3, 18.6, 6], [12.8, 21.6, 2], [13.2, 22.6, 4], [13.4, 22.2, 2], [14.6, 17.9, 4], [15.0, 20.0, 2], [18.5, 15.0, 2], [28.7, 13.1, 4], [29.9, 14.6, 2], [30.5, 12.9, 2]], "BEB_cross_section_Å²": {"12 eV": 0.108, "15 eV": 2.02, "20 eV": 6.39, "30 eV": 11.8, "50 eV": 15.8, "70 eV": 16.3, "100 eV": 15.4, "200 eV": 11.7, "500 eV": 6.61, "1000 eV": 3.94}, "its_peak": {"eV": 66, "Å²": 16.3}, "BEB_rate_coefficient_for_Maxwellian_electrons_m³_per_s": {"kT = 2 eV": {"value": 2.6e-16, "with_the_methods'_highest_and_lowest_ionisation_energies": [2.6e-16, 3e-16]}, "kT = 3 eV": {"value": 2.8e-15, "with_the_methods'_highest_and_lowest_ionisation_energies": [2.8e-15, 3e-15]}, "kT = 5 eV": {"value": 2.1e-14, "with_the_methods'_highest_and_lowest_ionisation_energies": [2.1e-14, 2.2e-14]}, "kT = 10 eV": {"value": 1.2e-13, "with_the_methods'_highest_and_lowest_ionisation_energies": [1.2e-13, 1.2e-13]}}, "on_G₀W₀'s_levels": {"G₀W₀_levels_[binding_eV,kinetic_eV,electrons,make-up]": [[11.5, 19.2, 4, "92% Br 4p"], [11.7, 19.0, 4, "84% Br 4p"], [12.2, 22.9, 4, "78% Cl 3p, 21% Br 4p"], [12.5, 21.9, 4, "86% Cl 3p"], [13.8, 17.0, 2, "49% Br 4p, 28% Cl 3p"], [13.9, 18.1, 2, "44% Cl 3p, 35% Br 4p"], [14.1, 20.0, 2, "73% Cl 3p"], [17.3, 14.8, 2, "31% Sn 5s, 30% Cl 3p"], [24.8, 13.6, 4, "78% Br 4s"], [25.3, 14.7, 2, "88% Cl 3s"], [25.9, 12.3, 2, "63% Cl 3s"]], "BEB_cross_section_Å²": {"12 eV": 0.2, "15 eV": 2.91, "20 eV": 7.7, "30 eV": 13.6, "50 eV": 17.8, "70 eV": 18.1, "100 eV": 17.0, "200 eV": 12.8, "500 eV": 7.15, "1000 eV": 4.25}, "its_peak": {"eV": 64, "Å²": 18.2}, "BEB_rate_coefficient_for_Maxwellian_electrons_m³_per_s": {"kT = 2 eV": 3.7e-16, "kT = 3 eV": 3.6e-15, "kT = 5 eV": 2.6e-14, "kT = 10 eV": 1.4e-13}, "agreement": "Its first level, at 11.39 eV, is 1% above ωB97M-V's vertical ionisation energy without its spin–orbit shift. Its peak is 11% above that on Hartree–Fock's levels, and its rate at kT = 3 eV is 30% above theirs."}, "in_ωB97M-V": {"dipole_moment_D": 0.57, "mean_polarisability_Å³": 16.2}, "atoms_in_ωB97X-D3(BJ)_Å": "Sn 0.000 0.000 0.000; Cl 0.546 -2.213 0.100; Cl 0.102 0.665 -2.180; Br 1.581 1.280 1.303; Br -2.245 0.311 0.835", "run_times": ["ωB97X-D3(BJ) relaxations of a neutral species, with its vibrations, and its single points in four functionals and with spin–orbit coupling, and its ions at that structure, its Hartree–Fock orbitals and its dipole in small fields, in PySCF (5 atoms): 463 s on 8 vCPUs (AMD EPYC).", "ωB97X-D3(BJ) single points of a neutral and its cation, with the neutral's Hartree–Fock orbitals and G0W0 levels, in PySCF (5 atoms): 148 s on 4 vCPUs (Intel Xeon)."]}